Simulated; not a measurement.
{"title": "Diffusion of W through TaSi₂, by Ta vacancies", "series": ["Guests in TaSi₂, on the Ta site", "W in silicides, on a metal's site"], "method": "Plane-wave PAW DFT in our DFT code, in a neutral periodic cell of the ideal crystal, of fixed size, at 0 K, with no zero-point energy or spin–orbit coupling. The learned potential PET-OMat-S 1.0 proposed starting structures, and gives none of the values. r²SCAN relaxed them with quicker settings: a 2×2×2 k-mesh, a smearing of 0.2 eV, coarser grids, larger cores for a host's late metals, and plane waves that fade out around 390 eV. r²SCAN's energies are single points at those structures, on a 5×5×5 mesh (interpolated from a coarser one) with that cutoff at 390 eV and a search for lower electronic and magnetic states, and are extrapolated from a smearing of 0.1 eV to none. PBEsol, RPBE and optB86b-vdW gave single points on the coarse mesh, with spin only where r²SCAN has moments and with those structures stretched to each one's own lattice, and take r²SCAN's correction for the mesh. Tantalum has 13 valence electrons.", "search": "The potential found 15 forms and tried 74 paths between them. r²SCAN then made 17 relaxations, screened the saddles that could matter by single points, and made 11 climbing-image elastic bands, from bent starts. No saddle's vibrations were calculated. The search allows one vacancy, within 5.9 Å of the guest, and at most one host atom on a wrong site, so it leaves out clusters of vacancies. This is diffusion through the perfect lattice, while in a real film grain boundaries are often much faster.", "definitions": "The migration barrier is the highest saddle of the lowest path found on which the guest can travel without end, over the defect's lowest form. The pair has to travel as a whole, so the vacancy must also get round the guest, or leave it and come back. A binding energy is positive where the two attract. The activation energies are the highest saddle over the lone guest on its site, with and without the cost of making the vacancy, and hold at low temperature while few guests are paired. But where a vacancy costs less than the binding energy, most guests on these sites are paired in equilibrium, so the one with equilibrium vacancies counts from the pair, and equals the migration barrier. Clusters aren't allowed for. A guest that prefers another sort of site has to pay that difference too. A removed host atom goes to a reservoir at either of two limits. Each is where the host meets that pure element (body-centred cubic Ta; diamond-cubic Si) or, if that comes first, where the other element's vacancies cost nothing. Each method has its own limits, which are named as in r²SCAN. These are outer bounds, which ignore antisites, the host's other compounds and any that the guest would form. A relaxation volume is by how much the defect would swell the crystal at a fixed shape (which the bulk modulus also assumes), and directions are on the conventional cell's three axes.", "known_errors": "Against measurements, the main method's activation energies with equilibrium vacancies, taken at a pure element's chemical potential or midway between the two and not at these records' narrower limits, were 51% off on average (2.25 eV, and at worst 101% too high, for Mo in MoSi₂) for 10 cases in TiC, ZrC, NbC, NiAl, MoSi₂, TiSi₂, CoSi₂ and TiN, and 9 were too high. That misses our mark for the values. The other functionals erred alike. The cell's size and the search's limits explain a part. The rest, which wasn't tested, is probably that real samples are off stoichiometry, and diffuse by clusters of defects or along boundaries. So diffusion in a real film may be many decades faster. The barrier wasn't checked apart from the other terms. In tests, a final mesh 1.6 times as dense moved 9 barriers by 0.01 eV on average (0.4% of their size, and 0.03 eV at most), and 21 vacancies' formation energies by 0.03 eV on average (1.4% of their size, and 0.13 eV at most). Cells of twice the size moved 14 barriers by 0.09 eV on average (3.0% of their size, and 0.39 eV at most), and 12 vacancies' formation energies by 0.07 eV on average (2.3% of their size, and 0.29 eV at most). VASP in our DFT code's place moved 7 barriers by 0.01 eV on average (0.3% of their size, and 0.02 eV at most), and 4 vacancies' formation energies by 0.01 eV on average (0.3% of their size, and 0.02 eV at most). The search can miss a lower path or form. Of 53 routes that a test searched again, twice as hard and with other potentials, 4 ended with a saddle or a resting form over 0.1 eV lower, and 2 with one that much higher, by up to 23% of the barrier. Binding energies are less sure in proportion. The denser mesh moved 7 of them by 0.03 eV on average (9% of their size, and 0.06 eV at most), and the larger cells moved 10 by 0.04 eV (10%, and 0.14 eV at most).", "doubts": ["Some of these results are doubtful; see the notes after them."], "host": {"name": "TaSi₂", "structure": "CrSi₂ type", "space_group": "P6_222 (180)", "r²SCAN lattice constants, Å": [4.777, 4.777, 6.556], "r²SCAN bulk modulus, GPa": 196, "supercell": "162 sites, at least 13.11 Å from their images", "formation energy, eV per atom": {"r²SCAN": -0.46, "PBEsol": -0.58, "RPBE": -0.44, "optB86b-vdW": -0.45}, "r²SCAN mean Bader charges, e": {"Ta": 0.94, "Si": -0.47}, "r²SCAN chemical potentials, in eV from the pure elements'": {"Ta-rich": {"Ta": 0.0, "Si": -0.69}, "Si-rich": {"Ta": -1.38, "Si": 0.0}}}, "values": {"migration barrier, eV": {"r²SCAN": 6.07, "PBEsol": 5.8, "RPBE": 5.49, "optB86b-vdW": 5.62}, "vacancy's formation energy, eV": {"against pure Ta": {"r²SCAN": 3.39, "PBEsol": 3.29, "RPBE": 2.99, "optB86b-vdW": 3.09}, "Ta-rich": {"r²SCAN": 3.39, "PBEsol": 3.29, "RPBE": 2.99, "optB86b-vdW": 3.09}, "Si-rich": {"r²SCAN": 2.01, "PBEsol": 1.54, "RPBE": 1.66, "optB86b-vdW": 1.73}}, "activation energy with equilibrium vacancies, eV": {"Ta-rich": {"r²SCAN": 9.24, "PBEsol": 8.89, "RPBE": 8.29, "optB86b-vdW": 8.52}, "Si-rich": {"r²SCAN": 7.87, "PBEsol": 7.14, "RPBE": 6.95, "optB86b-vdW": 7.15}}, "binding energy of the lowest pair, eV": {"r²SCAN": 0.22, "PBEsol": 0.2, "RPBE": 0.19, "optB86b-vdW": 0.19}, "activation energy at a fixed concentration of vacancies, eV": {"r²SCAN": 5.85, "PBEsol": 5.6, "RPBE": 5.3, "optB86b-vdW": 5.43}, "r²SCAN binding energy of a pair 4.98 Å apart, partly with the quicker settings, eV": 0.03, "the path's highest hop that moves the guest": {"in which": "the guest moves 2.13 Å", "its top over the lowest pair, eV": {"r²SCAN": 6.07, "PBEsol": 5.75, "RPBE": 5.49, "optB86b-vdW": 5.62}}, "directions": "That barrier is for travel in all three dimensions.", "agreement": "r²SCAN, PBEsol, RPBE and optB86b-vdW put the migration barrier from 5.49 to 6.07 eV, a spread of 10% of r²SCAN's value."}, "rates": {"about": "Each is log₁₀ of a rate in s⁻¹, as ν exp(−E/kT) with that functional's energy. ν is 4.4 THz, the frequency in a sine-shaped well of the limiting hop's r²SCAN height, length and mass. That leaves out the entropy and the number of equivalent hops, which can add two or more decades, and an error of 0.1 eV is 0.75 decades at 400 °C.", "one pair's passages over the highest saddle": {"100 °C": {"r²SCAN": -69.4, "PBEsol": -65.6, "RPBE": -61.5, "optB86b-vdW": -63.3}, "400 °C": {"r²SCAN": -32.8, "PBEsol": -30.8, "RPBE": -28.4, "optB86b-vdW": -29.4}, "800 °C": {"r²SCAN": -15.9, "PBEsol": -14.6, "RPBE": -13.1, "optB86b-vdW": -13.8}}}, "the lowest form, in r²SCAN": {"form": "The guest is on a site of Ta, 0.03 Å from its centre. Empty site: Ta (3.3 Å from the guest).", "guest's nearest atoms' distances, Å": {"Si": [2.56, 2.57, 2.58, 2.59, 2.68, 2.69, 2.71, 2.71, 2.71, 2.81], "Ta": [3.22, 3.25, 3.27]}, "guest's Bader charge, e": 0.17, "guest's Bader volume, Å³": 16.0, "guest's moment, μB": 0.0, "relaxation volume, Å³": -7.8, "atoms around the guest (x y z from it, Å)": "Si 1.23 -0.65 -2.15; Si -1.28 0.64 -2.13; Si -1.26 -0.55 2.18; Si 1.20 0.66 2.20; Si -0.10 2.68 0.11; Si 2.35 1.30 0.03; Si 2.37 -1.31 0.04; Si -2.30 1.42 0.12; Si -2.37 -1.31 0.01; Si -0.01 -2.81 0.03; Ta 1.19 2.07 -2.16; Ta -1.22 -2.09 -2.17; Ta 1.19 -2.08 2.22"}, "the highest saddle, in r²SCAN": {"on a hop in which": "the guest moves 2.13 Å", "guest's nearest atoms' distances, Å": {"Si": [2.43, 2.45, 2.51, 2.58, 2.61, 3.11, 3.12]}, "guest's Bader charge, e": 0.23, "guest's Bader volume, Å³": 18.6, "guest's moment, μB": 0.0, "relaxation volume, Å³": -1.9, "atoms around the guest (x y z from it, Å)": "Si 1.96 0.32 1.39; Si -1.94 1.08 -1.04; Si -1.05 1.98 1.12; Si -1.77 -1.61 -0.96; Si 0.57 2.38 -0.90; Si -0.51 0.33 -3.05; Si -2.88 0.24 1.16; Si 2.89 0.99 -0.93; Si 0.59 -3.02 -0.93; Ta 1.85 -2.36 1.26; Si -0.49 0.42 3.28; Si 2.96 -1.57 -0.95"}, "path": {"about": "Energies here are r²SCAN's with the quicker settings, over form A, which is the lowest with the final ones. These hops can be repeated without end, and each round advances the guest by 2.19 Å along [0 0 1] on average.", "forms": {"A": {"energy, eV": 0.0, "form": "The guest is on a site of Ta, 0.03 Å from its centre. Empty site: Ta (3.3 Å from the guest)."}, "B": {"energy, eV": 0.19, "form": "The guest is on a site of Ta, 0.0 Å from its centre. Empty site: Ta (5.0 Å from the guest)."}, "C": {"energy, eV": 0.34, "form": "The guest is on a site of Ta, 0.01 Å from its centre. Empty site: Ta (4.7 Å from the guest)."}, "D": {"energy, eV": 0.26, "form": "The guest is on a site of Ta, 0.03 Å from its centre. Empty site: Ta (4.8 Å from the guest)."}, "E": {"energy, eV": 4.63, "form": "The guest lies off the sites, 1.02 Å from the nearest. Empty or shared sites: Si (1.0 Å from the guest), Ta (1.9 Å from the guest), Ta (2.0 Å from the guest). An atom of Si (2.4 Å from the guest) lies off the sites, 2.35 Å from an atom of Si."}, "F": {"energy, eV": 4.7, "form": "The guest is on a site of Si, 0.64 Å from its centre. Empty or shared site: Ta (2.5 Å from the guest). An atom of Si (2.4 Å from the guest) stands on a site of Ta."}, "G": {"energy, eV": 4.72, "form": "The guest lies off the sites, 0.96 Å from the nearest. Empty or shared sites: Si (1.0 Å from the guest), Ta (2.0 Å from the guest). An atom of Si (2.4 Å from the guest) stands on a site of Ta."}, "H": {"energy, eV": 2.66, "form": "The guest is on a site of Ta, 0.14 Å from its centre. Empty or shared site: Si (2.7 Å from the guest). An atom of Si (3.8 Å from the guest) stands on a site of Ta."}}, "hops": [{"from": "A", "to": "B", "in which": "an atom of Ta moves 3.29 Å", "top, eV": 5.89}, {"from": "B", "to": "C", "in which": "an atom of Ta moves 3.29 Å", "top, eV": 5.89}, {"from": "C", "to": "D", "in which": "an atom of Ta moves 3.28 Å", "top, eV": 5.9}, {"from": "D", "to": "A", "in which": "an atom of Ta moves 3.27 Å", "top, eV": 5.97}, {"from": "A", "to": "E", "in which": "an atom of Si moves 2.5 Å and the guest moves 1.93 Å", "top, eV": 5.47}, {"from": "E", "to": "F", "in which": "an atom of Si moves 1.31 Å", "top, eV": 4.85}, {"from": "F", "to": "G", "in which": "an atom of Si moves 2.73 Å and an atom of Si moves 2.32 Å", "top, eV": 5.99}, {"from": "G", "to": "H", "in which": "the guest moves 2.13 Å", "top, eV": 6.06}, {"from": "H", "to": "A", "in which": "an atom of Si moves 2.92 Å", "top, eV": 2.87}]}, "notes_on_the_results": {"doubts": ["The search stopped with hops still untried that might give a lower path."]}, "run_times": ["r²SCAN relaxation of the perfect supercell, in our DFT code (162 atoms): 145 s on 16 vCPUs (AMD EPYC).", "r²SCAN single points at the full cutoff, on the fine mesh with a search for lower electronic states, and on the coarse mesh, in our DFT code, 8 runs (161 to 162 atoms): 209 to 588 s each on 32 vCPUs (AMD EPYC, Intel Xeon).", "single points in PBEsol, RPBE, optB86b-vdW, in our DFT code, 4 runs (161 to 162 atoms): 196 to 1,482 s each on 8 vCPUs (AMD EPYC).", "relaxations of a reference crystal or molecule in each functional, in our DFT code, 8 runs (1 to 9 atoms): 4 to 43 s each on 8 vCPUs (AMD EPYC).", "a search for forms and paths with the learned potential PET-OMat-S 1.0, which only proposes structures (161 atoms): 1,015 s on 8 vCPUs (AMD EPYC).", "a stretch of the search for the lowest path, which is many r²SCAN relaxations and elastic bands, in our DFT code, 10 runs (161 atoms): 4 to 5,026 s each on 16 vCPUs (AMD EPYC).", "a search for single sites' forms with the learned potential PET-OMat-S 1.0, which only proposes structures, 2 runs (161 to 162 atoms): 67 to 294 s each on 4 vCPUs (AMD EPYC, Intel Xeon).", "r²SCAN relaxations of one site, in our DFT code, 2 runs (161 to 162 atoms): 343 to 478 s each on 8 vCPUs (AMD EPYC)."]}